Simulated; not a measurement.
{"property": "hyperfine couplings of a paramagnetic defect, as ESR and ENDOR would see them", "host": "β-Ga₂O₃", "formula": "Ga2O3", "defect": "Al on a site of Ga next to Li on a site of Ga", "symbol": "Al_Ga–Li_Ga", "charge": -1, "spin_S": "1/2", "lies_on": "site 1 of Ga's 2 kinds (4 O at a mean 1.84 Å in the crystal) and site 2 of Ga's 2 kinds (6 O at a mean 2.00 Å in the crystal)", "method": "Every coupling is calculated by DFT, and not measured, in the plane-wave PAW program VASP 6.6.1 (a patched build), with the tensors as in Szász, Hornos, Marsman and Gali (Phys. Rev. B 88, 075202). Each is under its method's name: the screened hybrid HSE06; DD-PBE0, an unscreened hybrid with a share of 1/ε∞ = 0.265 of exact exchange (with ε∞ from r²SCAN in our DFT code); the meta-GGA r²SCAN; or the GGA PBEsol. With less exact exchange a trapped carrier tends to spread further. The cell has 170 sites, on r²SCAN's lattice from our DFT code, with the Γ point alone, a cutoff of 435 eV and the PAW files Al_GW, Ga_d_GW, Li_sv_GW and O. The starting structure and the spin came from an earlier search over sites, shapes and spins, in r²SCAN and HSE06 in our DFT code. HSE06 relaxed it at that spin, aiming at forces under 0.05 eV/Å. Each method was then made self-consistent at that one structure and spin, from HSE06's orbitals. The contact term includes VASP's perturbative term for the core's polarisation at O, which VASP finds with a GGA's potential in every method. It leaves out the frozen core's polarisation at Al and Ga. The calculation is scalar-relativistic, with no spin–orbit coupling, and so has no g shift and no orbital term. It has no vibrations either. Nuclear spins, moments and abundances are from EasySpin's table, after Stone (IAEA INDC(NDS)-0658 and 0650).", "lab_check": "For nuclei other than transition-metal guests' own, the method passed its check against 73 measured couplings of 45 centres: HSE06's median error in a coupling's size was 7%, with 65 within 30%. DD-PBE0's was 7%, r²SCAN's 10% and PBEsol's 19%. HSE06's median error in 16 measured quadrupole couplings' sizes was 8%, and 58 of 71 centres had the point group of their source's model. Signs weren't checked, and many of the measured values were read from abstracts or from others' tables. Another 8 measured centres have no finished calculation.", "known_error": "In tests in HSE06 on a few centres, the largest coupling of the atom with the most spin changed by up to 7% in a cell twice as large (5 centres, in SiC, AlN, Si₃N₄ and HfO₂), by up to 3% with a higher cutoff and finer grids (9 centres), and by under 1% when relaxed further (10). In the first two of those tests, weaker couplings changed by up to 11% and 6%. All of those were at the Γ point. For five more centres in smaller cells of InGaZnO₄, In₂O₃ and ZnO, three of them at a mean-value point, the higher cutoff and finer grids changed none by over 4%. In narrower gaps the spin reaches further, and the errors are larger: for Se⁺ in Si, in PBEsol, 512 sites on a mesh changed the nearest Si's coupling by about 20%, and a weaker one by over a factor of two. Each PAW file was tested on a few small radicals or free ions, against all-electron X2C in PySCF in the same functional, with the coupling's operator by our own code. Each isotope below has VASP's error in a for the worst test with s-like spin, and for the worst with pure p or d spin, whose a comes from polarisation alone, where there was such a test. Those errors are percentages of the all-electron HSE06 value, and a positive one lies on the side away from zero. With p or d spin, much of r²SCAN's and PBEsol's difference from HSE06 in a is this error in the core's treatment, so b and the atoms' spins compare the functionals more fairly. The field gradients weren't tested in that way. Quadrupole couplings of B, Zn, Ga, Ge and In may be somewhat off. Searching 61 defects again, with three times the random moves, found a lower state at 7 of their 183 stable charges (4%).", "definitions": "Couplings are for H = S·A·I, with the state's whole spin S, and include the sign of the isotope's magnetic moment. The isotropic part a is the contact term. The axial part b is half of the dipolar principal value of largest size, so an axial tensor has a + 2b along its axis and a − b across it. At g = 2, 28.0 MHz splits a line by 1 mT. Vzz is the electric field gradient's principal value of largest size, and η is |Vxx − Vyy|/|Vzz|. In the methods other than HSE06, b and Vzz are from the principal values whose axes lie nearest to HSE06's. An atom's spin is the net spin, in electrons, of all the space that is nearer to it than to any other atom, so a vacancy's is shared among its neighbours. The parts by angular momentum are those within its PAW sphere, which misses much of a diffuse orbital and can take in some of a neighbour's. Places are in Å from the defect's middle. They and the axes are in the Cartesian frame of the primitive cell below. A small v is a vacancy.", "notes": ["The quadrupole coupling of Al may be somewhat too small, through its PAW file.", "The quadrupole coupling of Li may be somewhat too large. "], "structure_in_HSE06": {"in_words": "One Al lies on a 6-fold site of Ga, with 6 O at 1.78 to 2.05 Å. One Li lies on a 4-fold site of Ga, with 4 O at 1.83 to 2.05 Å. Those two atoms are 3.20 Å apart.", "atoms_as_element_x_y_z_spin": ["Al -1.40 -0.75 -0.20 0.00", "Li 1.40 0.75 0.20 0.00", "O 0.35 -0.77 0.11 0.02", "O 0.42 2.29 0.14 0.02", "O 2.88 0.77 -0.98 0.00", "O -1.84 0.71 0.95 0.00", "O -1.81 -2.22 0.95 0.00", "O -3.27 -0.76 -0.86 0.00", "O -1.28 0.72 -1.59 0.00", "O 1.86 0.77 2.19 0.92", "O -1.28 -2.25 -1.59 0.00"]}, "spin_on_all_atoms_by_element": {"HSE06": {"Al": 0.0, "Ga": -0.02, "Li": 0.0, "O": 1.02}, "DD-PBE0": {"Al": 0.0, "Ga": -0.02, "Li": 0.0, "O": 1.02}, "r²SCAN": {"Al": 0.0, "Ga": -0.02, "Li": 0.0, "O": 1.02}, "PBEsol": {"Al": 0.0, "Ga": -0.01, "Li": 0.0, "O": 1.02}}, "isotopes": {"⁷Li": {"I": "3/2", "γ/2π_MHz/T": 16.548, "Q_barn": -0.04, "natural_abundance_percent": 92.41, "tests_on_radicals": {"with s-like spin": {"all_electron_a_in_HSE06_MHz": 385, "VASP's_error_percent": {"HSE06": -5, "r²SCAN": -7, "PBEsol": -4}}}}, "²⁷Al": {"I": "5/2", "γ/2π_MHz/T": 11.103, "Q_barn": 0.1466, "natural_abundance_percent": 100.0, "tests_on_radicals": {"with s-like spin": {"all_electron_a_in_HSE06_MHz": 640, "VASP's_error_percent": {"HSE06": -1, "r²SCAN": -5, "PBEsol": 0}}, "with pure p spin": {"all_electron_a_in_HSE06_MHz": -118, "VASP's_error_percent": {"HSE06": 4, "r²SCAN": 11, "PBEsol": -4}}, "VASP's_error_in_b_in_HSE06_percent": 0}}, "¹⁷O": {"I": "5/2", "γ/2π_MHz/T": -5.774, "Q_barn": -0.0256, "natural_abundance_percent": 0.038, "tests_on_radicals": {"with s-like spin": {"all_electron_a_in_HSE06_MHz": -275, "VASP's_error_percent": {"HSE06": 3, "r²SCAN": 15, "PBEsol": 6}}, "with pure p spin": {"all_electron_a_in_HSE06_MHz": -58.8, "VASP's_error_percent": {"HSE06": 5, "r²SCAN": 69, "PBEsol": 19}}, "VASP's_error_in_b_in_HSE06_percent": 2}}, "⁶⁹Ga": {"I": "3/2", "γ/2π_MHz/T": 10.248, "Q_barn": 0.171, "natural_abundance_percent": 60.108, "tests_on_radicals": {"with s-like spin": {"all_electron_a_in_HSE06_MHz": 1783, "VASP's_error_percent": {"HSE06": -1, "r²SCAN": -3, "PBEsol": 0}}, "with pure p spin": {"all_electron_a_in_HSE06_MHz": -310, "VASP's_error_percent": {"HSE06": 22, "r²SCAN": 31, "PBEsol": 5}}, "VASP's_error_in_b_in_HSE06_percent": -2}}}, "about_the_shells": "No symmetry was imposed on the runs. The approximate point group has those of the crystal's operations that keep the nearby atoms within 0.07 Å (0.2 Å in a flexible network, if its bonds match), and the main spins and their couplings within 15%, in HSE06 or on a mesh if one was run. Spins and tensors are averaged over it, since the supercell and its k-point often have less symmetry than the defect. Where they split like nuclei by more than that, the group found is too low. A shell is the nuclei of one element that lie about as far from the defect's middle and whose principal values match within about 5% of the largest, by symmetry or by chance. Its values are their mean, and its place, neighbours and axis are those of one of them. Only the defect's own atoms, those with the most spin and the most strongly coupled are given, and none that lies nearly as close to the defect's image in the next cell. The values are for one frozen structure, whose spin can be gathered on fewer atoms than ESR finds. A real centre that hops or tunnels between like distortions shows their average, and one on another of the host's sites may differ.", "approximate_point_group": "C1", "shells": [{"nucleus": "⁷Li", "count": 1, "role": "the defect's own", "place_Å": "1.40 0.75 0.20", "from_the_nearest_atom_with_the_most_spin_Å": 2.05, "neighbours": "4 O at 1.83 to 2.05 Å", "spin_on_each_atom": {"HSE06": -0.001, "DD-PBE0": -0.001, "r²SCAN": -0.004, "PBEsol": -0.003}, "isotropic_a_MHz": {"HSE06": -2.54, "DD-PBE0": -2.48, "PBEsol": -2.87}, "axial_b_MHz": {"HSE06": 2.88, "DD-PBE0": 2.91, "r²SCAN": 2.46, "PBEsol": 1.65}, "principal_values_in_HSE06_MHz": [-5.52, -5.32, 3.23], "axis_of_b_in_HSE06": "0.15 0.01 0.99", "quadrupole_coupling_eQVzz/h_MHz": {"HSE06": -0.18, "DD-PBE0": -0.18, "r²SCAN": -0.16, "PBEsol": -0.11}}, {"nucleus": "²⁷Al", "count": 1, "role": "the defect's own", "place_Å": "-1.40 -0.75 -0.20", "from_the_nearest_atom_with_the_most_spin_Å": 4.31, "neighbours": "6 O at 1.78 to 2.05 Å", "spin_on_each_atom": {"HSE06": 0.0, "DD-PBE0": 0.0, "r²SCAN": 0.0, "PBEsol": 0.0}, "isotropic_a_MHz": {"HSE06": -0.61, "DD-PBE0": -0.57, "r²SCAN": -1.81, "PBEsol": -3.94}, "axial_b_MHz": {"HSE06": 0.25, "DD-PBE0": 0.25, "r²SCAN": 0.27, "PBEsol": 0.35}, "principal_values_in_HSE06_MHz": [-0.91, -0.81, -0.1], "axis_of_b_in_HSE06": "0.81 0.31 0.50", "quadrupole_coupling_eQVzz/h_MHz": {"HSE06": -7.83, "DD-PBE0": -7.86, "r²SCAN": -7.43, "PBEsol": -7.29}, "η_in_HSE06": 0.46}, {"nucleus": "¹⁷O", "count": 1, "role": "the one with the most spin in HSE06", "place_Å": "1.86 0.77 2.19", "neighbours": "2 Ga at 2.01 Å and 1 Li at 2.05 Å", "spin_on_each_atom": {"HSE06": 0.918, "DD-PBE0": 0.924, "r²SCAN": 0.825, "PBEsol": 0.623}, "spin_in_its_sphere_in_HSE06": {"s": 0.013, "p": 0.72}, "isotropic_a_MHz": {"HSE06": -47.5, "DD-PBE0": -48.8, "r²SCAN": -95.9, "PBEsol": -22.0}, "core's_part_of_a_in_HSE06_MHz": 115, "axial_b_MHz": {"HSE06": -134, "DD-PBE0": -135, "r²SCAN": -122, "PBEsol": -89.8}, "principal_values_in_HSE06_MHz": [-316, 87.8, 85.3], "axis_of_b_in_HSE06": "0.99 0.00 0.17", "quadrupole_coupling_eQVzz/h_MHz": {"HSE06": -14.6, "DD-PBE0": -14.8, "r²SCAN": -12.7, "PBEsol": -8.01}, "η_in_HSE06": 0.23}, {"nucleus": "⁶⁹Ga", "count": 1, "place_Å": "1.56 -0.81 3.41", "from_the_nearest_atom_with_the_most_spin_Å": 2.01, "neighbours": "6 O at 1.92 to 2.09 Å", "spin_on_each_atom": {"HSE06": -0.007, "DD-PBE0": -0.007, "r²SCAN": -0.007, "PBEsol": -0.005}, "spin_in_its_sphere_in_HSE06": {"s": -0.004, "p": -0.007}, "isotropic_a_MHz": {"HSE06": -67.8, "DD-PBE0": -67.2, "r²SCAN": -68.7, "PBEsol": -67.5}, "axial_b_MHz": {"HSE06": -0.91, "DD-PBE0": -0.93, "r²SCAN": -1.12, "PBEsol": -0.74}, "principal_values_in_HSE06_MHz": [-69.6, -67.0, -66.7], "axis_of_b_in_HSE06": "0.24 0.76 -0.60", "quadrupole_coupling_eQVzz/h_MHz": {"HSE06": 12.7, "DD-PBE0": 12.9, "r²SCAN": 11.4, "PBEsol": 10.6}, "η_in_HSE06": 0.31}, {"nucleus": "⁶⁹Ga", "count": 1, "place_Å": "1.56 2.34 3.41", "from_the_nearest_atom_with_the_most_spin_Å": 2.01, "neighbours": "6 O at 1.93 to 2.09 Å", "spin_on_each_atom": {"HSE06": -0.007, "DD-PBE0": -0.007, "r²SCAN": -0.007, "PBEsol": -0.005}, "spin_in_its_sphere_in_HSE06": {"s": -0.004, "p": -0.007}, "isotropic_a_MHz": {"HSE06": -67.3, "DD-PBE0": -66.8, "r²SCAN": -68.2, "PBEsol": -67.2}, "axial_b_MHz": {"HSE06": -0.91, "DD-PBE0": -0.92, "r²SCAN": -1.11, "PBEsol": -0.74}, "principal_values_in_HSE06_MHz": [-69.1, -66.6, -66.3], "axis_of_b_in_HSE06": "-0.25 0.75 0.61", "quadrupole_coupling_eQVzz/h_MHz": {"HSE06": 13.2, "DD-PBE0": 13.4, "r²SCAN": 11.9, "PBEsol": 10.9}, "η_in_HSE06": 0.24}, {"nucleus": "¹⁷O", "count": 1, "place_Å": "0.42 2.29 0.14", "from_the_nearest_atom_with_the_most_spin_Å": 2.94, "neighbours": "2 Ga at 1.78 to 1.84 Å and 1 Li at 1.83 Å", "spin_on_each_atom": {"HSE06": 0.017, "DD-PBE0": 0.015, "r²SCAN": 0.048, "PBEsol": 0.107}, "spin_in_its_sphere_in_HSE06": {"s": 0.001, "p": 0.016}, "isotropic_a_MHz": {"HSE06": -2.96, "DD-PBE0": -2.89, "r²SCAN": -6.9, "PBEsol": -5.61}, "core's_part_of_a_in_HSE06_MHz": 2.54, "axial_b_MHz": {"HSE06": -3.29, "DD-PBE0": -3.01, "r²SCAN": -7.99, "PBEsol": -16.1}, "principal_values_in_HSE06_MHz": [-9.54, 0.36, 0.29], "axis_of_b_in_HSE06": "0.21 -0.49 0.84", "quadrupole_coupling_eQVzz/h_MHz": {"HSE06": -5.89, "DD-PBE0": -5.9, "r²SCAN": -5.48, "PBEsol": -4.98}, "η_in_HSE06": 0.64}, {"nucleus": "⁶⁹Ga", "count": 1, "place_Å": "0.07 0.77 6.08", "from_the_nearest_atom_with_the_most_spin_Å": 4.27, "neighbours": "4 O at 1.83 to 1.86 Å", "spin_on_each_atom": {"HSE06": -0.001, "DD-PBE0": 0.0, "r²SCAN": -0.001, "PBEsol": -0.001}, "isotropic_a_MHz": {"HSE06": -3.6, "DD-PBE0": -3.51, "r²SCAN": -4.66, "PBEsol": -5.2}, "axial_b_MHz": {"HSE06": 0.23, "DD-PBE0": 0.23, "r²SCAN": 0.23, "PBEsol": 0.21}, "principal_values_in_HSE06_MHz": [-3.99, -3.67, -3.14], "axis_of_b_in_HSE06": "-0.04 0.01 1.00", "quadrupole_coupling_eQVzz/h_MHz": {"HSE06": 15.5, "DD-PBE0": 15.5, "r²SCAN": 14.9, "PBEsol": 14.5}, "η_in_HSE06": 0.71}, {"nucleus": "⁶⁹Ga", "count": 1, "place_Å": "-1.40 2.26 -0.16", "from_the_nearest_atom_with_the_most_spin_Å": 4.28, "neighbours": "6 O at 1.84 to 2.15 Å", "spin_on_each_atom": {"HSE06": 0.0, "DD-PBE0": 0.0, "r²SCAN": 0.0, "PBEsol": 0.0}, "isotropic_a_MHz": {"HSE06": -3.14, "DD-PBE0": -2.92, "r²SCAN": -8.26, "PBEsol": -14.8}, "axial_b_MHz": {"HSE06": 0.21, "DD-PBE0": 0.21, "r²SCAN": 0.23, "PBEsol": 0.29}, "principal_values_in_HSE06_MHz": [-3.47, -3.23, -2.71], "axis_of_b_in_HSE06": "0.86 -0.28 0.43", "quadrupole_coupling_eQVzz/h_MHz": {"HSE06": -27.8, "DD-PBE0": -28.0, "r²SCAN": -26.6, "PBEsol": -25.8}, "η_in_HSE06": 0.66}], "agreement_between_methods": {"about": "Each is against HSE06. The overlap is 1 − Σ|s − s′|/Σ(|s| + |s′|) over all atoms, and is 1 where their spins are the same. The counts and the mean are over the shells above that have a principal value of 5 MHz or more in HSE06, and the mean is of the changes' sizes, in the principal value whose axis lies nearest to that of HSE06's largest. DD-PBE0 has nearly HSE06's share of exact exchange in this host, so their agreement is little test.", "DD-PBE0": {"overlap_of_the_atoms'_spins": 0.99, "shells_with_the_same_sign_of_a": "5 of 5", "same_strongest_shell": true, "mean_change_in_the_largest_principal_value_percent": 2}, "r²SCAN": {"overlap_of_the_atoms'_spins": 0.91, "shells_with_the_same_sign_of_a": "4 of 4", "same_strongest_shell": true, "mean_change_in_the_largest_principal_value_percent": 38}, "PBEsol": {"overlap_of_the_atoms'_spins": 0.7, "shells_with_the_same_sign_of_a": "5 of 5", "same_strongest_shell": true, "mean_change_in_the_largest_principal_value_percent": 72}}, "host_crystal": {"space_group": "C2/m", "primitive_cell_Å": ["0.0000 3.0398 0.0000", "-1.3888 0.0000 5.6410", "6.1283 -1.5199 0.0022"], "supercell_matrix": [[-2, -2, -1], [-4, 1, 0], [1, -1, -2]], "nearest_image_Å": 12.6}, "run_times": ["a rough start in PBEsol or PBEsol+U, an HSE06 relaxation, and the couplings in HSE06 and then in the three other methods, in VASP (170 atoms): 5,551 s on 32 vCPUs (Intel Xeon)."]}